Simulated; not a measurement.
{"formula": "Pt5Cu4Ga", "space_group": "P4/mmm", "property": "optical response and colour of a metal", "method": {"name": "r²SCAN", "program": "dft", "known_error": "In our tests on 21 metals, its reflectance near 633 nm missed the measured one by 4 percentage points in the median, but by 19 to 28 in copper, TiN and AuAl₂, and in an earlier test by 38 in VN."}, "notes": ["The spectrum is that of independent particles, without local fields or spin–orbit coupling. The free electrons' damping isn't calculated, but taken as 0.1 eV. The transitions between bands are smeared by 0.1 eV, and their lifetimes, which would smooth peaks and dips, are left out.", "A reflectance is a flat surface's at normal incidence, and the colour is that of its mirror reflection in daylight. They and ε are means over polarisations. The film is free-standing and has that mean ε, and the sunlight is AM1.5G. The sphere is far smaller than the wavelength, and a value for a range is a mean over photon energy.", "r²SCAN puts the filled d bands of Cu too high, so any transitions from them begin too low, in a true metal by some tenths of an eV.", "The lowest plasmon is taken as the first energy at which ε₁ rises through zero with an ε₂ under 2, or under 5 if that zero is sharp."], "values": {"unscreened_plasma_energy_of_free_electrons_eV": 6.37, "least_unscreened_plasma_energy_over_polarisations_eV": 5.88, "polarisation_of_plasmon_and_onset": "across c", "lowest_plasmon_eV": null, "interband_onset_eV": null, "reflectance_percent": {"450 nm": 56, "550 nm": 56, "633 nm": 60, "650 nm": 61}, "permittivity_at_633_nm": {"ε1": -6.1, "ε2": 16}, "interband_ε2": {"0.5 eV": 58, "0.75 eV": 39, "1 eV": 30, "1.25 eV": 22, "1.5 eV": 20, "2 eV": 16, "3 eV": 13, "5 eV": 5.8}, "plasmonic_quality_−ε1/ε2_at_633_nm": 0.38, "colour_CIELAB": {"L*": 80, "a*": 3, "b*": 1, "C*": 3}, "sunlight_absorbed_by_an_opaque_piece_percent": 33, "daylight_through_a_10_nm_film_percent": 27, "width_of_hyperbolic_range_eV": 0.0, "absorption_of_a_small_sphere_in_water_um2_per_um3": {"400 to 700 nm": 17, "700 to 1350 nm": 4.6}, "mean_interband_ε2_from_800_to_2500_nm": 31}, "structure": {"cell": {"a": 2.806, "c": 17.349}, "sites": [["Pt", "1a", 0, 0, 0], ["Pt", "2g", 0, 0, 0.1985], ["Pt", "2g", 0, 0, 0.4005], ["Cu", "2h", 0.5, 0.5, 0.0992], ["Cu", "2h", 0.5, 0.5, 0.2968], ["Ga", "1d", 0.5, 0.5, 0.5]], "relaxed_in": "r²SCAN", "starting_structure": "a calculated one from the Alexandria database"}, "ground_state": {"method": "r²SCAN", "program": "dft", "energy_above_hull_meV_per_atom": 50, "magnetic_order": "none"}, "notes_on_the_results": {"notes": ["The free electrons' plasma energy is 6.37 eV (6.6 across c and 5.9 along c). The plasmon is given for light polarised across c, where the crystal conducts best. That polarisation's ε₁ first rises through zero at 5.34 eV, but with an ε₂ of 5.8 that is too damped to count as a plasmon. That polarisation has no plasmon up to 24 eV.", "For light polarised across c, the ε₂ of the transitions between bands is already over 1 at 0.3 eV, the lowest energy that is looked at, so no onset is given.", "At 633 nm, depending on the polarisation, it reflects 56% across c and 66% along c, a contrast of 10 points.", "The absorption of a small sphere of it in water has no strong, clear peak between 0.5 and 5 eV, but rises to 68 μm² per μm³ by 5 eV. The sphere's plasmon needs ε₁ near −3.5 and a small ε₂.", "From 5.03 eV to 5.33 eV, ε₁ is negative for one polarisation and positive for another, and that is the widest of several such stretches. But to count as hyperbolic it has to be larger in size than ε₂ in both, and no such range is 0.05 eV wide. Within that stretch it comes nearest at 5.16 eV, where ε is −0.19 + 6.1i across c and 0.29 + 5.0i along c."]}, "run_times": {"this_property": ["r²SCAN single point with independent-particle optics (10 atoms, 484 k-points, 242-point k-mesh for the optics, 162 bands, k·p interpolation between the k-points): 2.4 min on 4 vCPUs (AMD EPYC)."]}}